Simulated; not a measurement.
{"formula": "Li2TlAsBr6", "space_group": "R-3", "property": "orbital make-up of the electronic states", "method": {"name": "r²SCAN+rVV10, with Löwdin's projections of the states", "program": "our DFT code", "known_error": "In our tests on 61 crystals, our DFT code and VASP agreed within 0.05 eV on a centre and 1 point on a share nine times in ten, but another choice of orbitals often changes a share by 10 to 60% of itself, and typically moves a centre by 0.1 eV, or by 0.3 for an early metal's d and 0.7 for a metal's p."}, "notes": ["Our DFT code projects the states on free atoms' orbitals, made orthogonal by Löwdin's method, and our own script averages over energy, so counts and shares are approximate.", "A shell's centre is the mean energy of the middle 80% of its filled states, over all its element's atoms, and its marks are the means around their 10% and 90% points. Its count includes its share of the bonds, so a formally empty shell has one too.", "Energies are from the valence-band top, and states are counted down to −17 eV. A shell may have gaps between its marks, so its centre is a mean and needn't be a level. Weight in a distant band can pull a mark far out, and the centre too.", "The shares of the highest filled and the lowest empty state are means over any states that are degenerate with them. Those within 0.3 eV can differ, since a flatter band nearby can outweigh that state.", "The rest of the states lies in shells that aren't named, such as most elements' outer s, or in no orbital, as between the atoms. Most metals' empty p shells aren't projected on, so their neighbours' counts and shares take in part of that weight.", "These states are calculated without spin–orbit coupling, which would split Br 4p and Tl 6p.", "The remaining notes are on the crystal's structure and ground state.", "Without spin–orbit coupling, the gap in r²SCAN+rVV10 of a halide of Tl or Pb is typically about 10% too narrow.", "With spin–orbit coupling a gap in r²SCAN+rVV10 is usually too narrow, so it needn't be nearer the real one than the gap without."], "structure": {"cell": {"a": 6.706, "c": 23.066}, "sites": [["Li", "6c", 0, 0, 0.1683], ["Tl", "3a", 0, 0, 0], ["As", "3b", 0, 0, 0.5], ["Br", "18f", 0.0067, 0.3279, 0.4342]], "relaxed_in": "r²SCAN+rVV10", "starting_structure": "a calculated one from the Alexandria database"}, "values": {"filled_shells": {"Tl 6s": {"electrons_per_atom": 2.0, "centre_eV": -3.93, "lower_mark_eV": -5.2, "upper_mark_eV": -0.9}, "Tl 6p": {"electrons_per_atom": 0.8, "centre_eV": null, "lower_mark_eV": null, "upper_mark_eV": -1.5}, "As 4s": {"electrons_per_atom": 2.0, "centre_eV": -9.76, "lower_mark_eV": -14.5, "upper_mark_eV": -0.9}, "As 4p": {"electrons_per_atom": 2.4, "centre_eV": null, "lower_mark_eV": null, "upper_mark_eV": -3.3}, "Br 4p": {"electrons_per_atom": 5.4, "centre_eV": -2.17, "lower_mark_eV": -4.2, "upper_mark_eV": -1.0}}, "shares_within_0.3_eV_of_the_valence_band_top_percent": {"Br 4p": 72, "As 4s": 13, "Tl 6s": 12, "Tl 6p": 1, "As 4p": 1, "the rest": 1}, "shares_within_0.3_eV_of_the_conduction_band_bottom_percent": {"As 4p": 46, "Br 4p": 24, "Tl 6p": 21, "the rest": 9}, "shares_of_the_highest_filled_state_percent": {"Br 4p": 71, "Tl 6s": 15, "As 4s": 14, "the rest": 1}, "shares_of_the_lowest_empty_state_percent": {"As 4p": 44, "Tl 6p": 26, "Br 4p": 20, "the rest": 9}}, "ground_state": {"method": "r²SCAN+rVV10", "program": "our DFT code", "energy_above_hull_meV_per_atom": 38, "magnetic_order": "none"}, "notes_on_the_results": {"notes": ["Part of Tl 6p lies far down, among the s bands, which pull its lower mark down to −14.6 eV, and can pull its centre too, which comes out at −4.85 eV, so neither is given as a value.", "Part of As 4p lies far down, among the s bands, which pull its lower mark down to −12.2 eV, and can pull its centre too, which comes out at −4.83 eV, so neither is given as a value."]}, "run_times": {"this_property": ["Our DFT code, r²SCAN+rVV10 single point with density of states (10 atoms, 5×5×5 k-mesh, 10×10×10 k-mesh for the density of states): 28 s on 16 vCPUs (Intel Xeon)."]}}